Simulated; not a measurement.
{"formula": "TaRh2", "space_group": "C2/m", "property": "electric field gradients and quadrupole couplings", "method": {"name": "r²SCAN", "program": "dft", "known_error": "In our tests on 74 crystals, 83 quadrupole couplings of various elements lay typically 10% from the measured ones, and within 25% four times in five, though small ones can be far off."}, "notes": ["The gradients are for atoms at rest. Vzz is the tensor's principal value of largest size. A coupling is the size of eQVzz/h, for the isotope's tabulated quadrupole moment Q (Stone, IAEA, INDC(NDS)-0833, 2021). A site's number counts its element's sites in the structure's order.", "Spin–orbit coupling is left out, which can move the gradients at and beside Ta. In our tests it moved some heavy elements' by next to nothing, and Bi's in Bi₂Se₃ by over half."], "caution": "Some of these results are doubtful; see the notes after them.", "structure": {"cell": {"a": 8.639, "b": 3.939, "c": 5.462, "beta": 104.47}, "sites": [["Ta", "4i", 0.3526, 0, 0.1984], ["Rh", "2a", 0, 0, 0], ["Rh", "2c", 0, 0, 0.5], ["Rh", "4i", 0.3261, 0, 0.6902]], "relaxed_in": "r²SCAN", "starting_structure": "a calculated one from the Alexandria database"}, "values": {"sites": {"Ta": {"Vzz_1e21_V_per_m2": 5.87, "asymmetry": 0.14, "Vzz_axis": "at 85° to its shortest bond (to Rh)", "isotope": "181Ta", "quadrupole_coupling_size_MHz": 450, "highest_NQR_line_MHz": 96.2}, "Rh1": {"Vzz_1e21_V_per_m2": -4.87, "asymmetry": 0.39}, "Rh2": {"Vzz_1e21_V_per_m2": 6.79, "asymmetry": 0.89}, "Rh3": {"Vzz_1e21_V_per_m2": 4.91, "asymmetry": 0.84}}}, "ground_state": {"method": "r²SCAN", "program": "dft", "energy_above_hull_meV_per_atom": 29, "magnetic_order": "none"}, "notes_on_the_results": {"notes": ["By Löwdin's projections, Ta's d orbitals hold 3.81 electrons, and dxy + dx²−y² − (dxz + dyz)/2 − dz² is +0.03, with z along the axis of Vzz. These counts move charge from anions to cations, so they compare only between sites with like neighbours, and to about 0.03 electron. A positive imbalance makes Vzz more positive, but uneven p orbitals, which aren't counted, often outweigh it.", "At Rh1, Rh2 and Rh3, a coarser mesh of k-points may change the gradient by up to a quarter, or by 0.04 × 10²¹ V/m² where it is small.", "Where the asymmetry is near 1, Vzz's sign and axis say little.", "The remaining notes are on the crystal's structure and ground state.", "The crystal lies 29 meV per atom above another structure of this formula, one from our own calculations in space group I4_1/amd.", "Another structure of this formula, one from the Materials Project in space group Pnma, lies 14 meV per atom below the crystal."]}, "run_times": {"this_property": ["r²SCAN single point with electric field gradients, 2 runs (6 atoms): 12 s (2,160 k-points) and 32 s (4,500 k-points) on 16 vCPUs (Intel Xeon).", "r²SCAN single point (6 atoms, 972 k-points): 43 s on 4 vCPUs (Intel Xeon).", "Together these used 15 vCPU-minutes."]}}